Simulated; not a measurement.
{"formula": "Ni4Si", "space_group": "I4/m", "property": "Bader charges", "method": {"name": "r²SCAN, with Bader's analysis of the density", "program": "our DFT code", "known_error": "In our tests on over 100 crystals, our DFT code's and VASP's mean charges of an element differed by 0.01 e in the median, and by about 0.3 e at most, in perchlorates, where our DFT code's match a calculation with all the electrons."}, "notes": ["A Bader charge is not an oxidation state: in a salt it's usually smaller, and in an alloy it also counts how the atoms share the space.", "Our own script averages the atoms' charges, and gives any maximum of the density on a bond between two like atoms of a non-metal or metalloid to those atoms.", "Electrons between the atoms, as in an electride, count as an atom's unless the density has a maximum there."], "caution": "The crystal's structure or ground state is in some doubt; see the notes after the results.", "structure": {"cell": {"a": 5.425, "c": 3.542}, "sites": [["Ni", "8h", 0.1995, 0.3971, 0], ["Si", "2a", 0, 0, 0]], "relaxed_in": "r²SCAN", "starting_structure": "a calculated one from the Alexandria database"}, "values": {"mean_charges_e": {"Ni": -0.1, "Si": 0.4}, "mean_basin_volumes_Å3": {"Ni": 10.3, "Si": 10.9}}, "ground_state": {"method": "r²SCAN", "program": "our DFT code", "energy_above_hull_meV_per_atom": 57, "magnetic_order": "none", "kind_of_order_is_decided_in_this_method": false}, "notes_on_the_results": {"notes": ["The remaining notes are on the crystal's structure and ground state.", "The magnetic order is undecided, since the lowest states are too close to rank with confidence."]}, "run_times": {"this_property": ["Our DFT code, r²SCAN single point with Bader charges (5 atoms, 2,048 k-points): 21 s on 4 vCPUs (AMD EPYC)."]}}